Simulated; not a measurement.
{"material": "amorphous Si₄₅Al₄₂Hf₁₃ oxide", "nominal_atomic_percent": {"Al": 15.05, "Hf": 4.66, "O": 64.16, "Si": 16.13}, "how_its_cells_were_made": "The learned potential PET-MAD-S 1.6 cooled 6 melts of about 100 atoms (starting temperature 3500 to 4200 K) at 77 to 93 K/ps, with its pressure corrected to DFT's, to 45% of their starting temperature, and then to 300 K in a few ps. VASP, in r²SCAN+rVV10 without spin, then relaxed each glass's atoms and volume at 0 K. Springs kept the hot anions from pairing. So fast a quench leaves more disorder than a real glass has, and the composition may really crystallise or unmix.", "cell": "Number 2 of 6. One cell's values scatter about the glass's.", "atoms_in_the_cell": {"Al": 16, "Hf": 4, "O": 64, "Si": 16}, "structure": {"method": "A learned potential's quench, last relaxed in r²SCAN+rVV10 by our DFT code.", "cubic_cell_side_angstrom": 10.876, "positions_angstrom": {"Al": [[3.31, 10.61, 4.3], [1.47, 7.8, 7.15], [7.08, 4.14, 7.07], [7.77, 5.03, 4.58], [8.16, 10.8, 2.1], [0.85, 2.11, 3.83], [8.19, 7.7, 3.1], [10.22, 9.9, 10.8], [1.06, 8.16, 4.17], [4.56, 2.5, 2.97], [3.89, 8.08, 5.09], [7.0, 9.88, 10.84], [8.78, 7.0, 0.05], [4.13, 4.35, 0.77], [10.03, 3.8, 5.95], [9.09, 9.55, 4.77]], "Hf": [[10.25, 5.47, 2.85], [7.04, 7.71, 6.68], [2.04, 5.13, 4.47], [5.72, 6.93, 0.17]], "O": [[6.98, 1.35, 7.55], [7.34, 8.17, 10.74], [1.33, 2.62, 0.46], [7.48, 5.75, 0.04], [5.38, 4.61, 10.45], [10.13, 4.04, 7.64], [3.87, 2.61, 1.23], [3.8, 6.52, 4.11], [9.91, 8.27, 10.11], [1.23, 3.69, 3.27], [0.31, 9.59, 1.29], [7.61, 3.22, 0.51], [0.24, 0.82, 2.87], [6.2, 5.44, 4.07], [3.81, 3.2, 8.44], [4.39, 0.66, 7.78], [0.19, 10.8, 9.56], [5.33, 7.39, 9.12], [10.59, 8.79, 4.98], [6.45, 10.23, 1.72], [6.56, 7.7, 2.45], [1.99, 7.32, 5.53], [8.75, 9.47, 3.04], [6.14, 3.06, 2.63], [3.88, 5.64, 7.9], [0.32, 6.52, 7.85], [5.43, 3.86, 6.56], [2.41, 0.41, 1.46], [0.1, 2.34, 5.53], [4.86, 5.68, 1.75], [9.59, 6.06, 9.44], [8.3, 1.56, 2.48], [6.08, 10.75, 9.69], [0.93, 4.48, 9.55], [3.21, 9.58, 5.68], [8.53, 4.12, 2.99], [8.62, 7.86, 7.82], [6.63, 9.92, 7.22], [4.64, 9.12, 3.66], [3.1, 1.21, 9.96], [1.91, 9.61, 3.37], [1.01, 6.65, 3.24], [1.98, 1.74, 7.54], [2.83, 7.99, 8.18], [10.86, 4.98, 4.98], [0.13, 8.8, 7.89], [2.03, 1.1, 4.86], [8.53, 0.16, 5.5], [8.62, 10.51, 0.39], [8.27, 3.69, 5.72], [9.25, 7.0, 1.75], [7.36, 4.03, 8.79], [7.71, 8.42, 5.02], [4.93, 7.62, 6.53], [4.73, 8.49, 0.94], [7.3, 5.81, 6.43], [9.03, 10.63, 8.05], [10.73, 4.78, 1.03], [2.55, 4.96, 0.58], [2.77, 4.23, 6.09], [4.27, 0.99, 3.63], [0.36, 0.06, 6.73], [8.81, 6.36, 4.07], [3.87, 4.11, 3.51]], "Si": [[7.92, 0.15, 6.95], [5.88, 0.25, 8.17], [1.2, 1.31, 6.23], [10.63, 10.4, 8.1], [7.66, 2.99, 2.15], [4.2, 7.2, 7.99], [3.31, 1.69, 8.45], [1.16, 10.54, 2.22], [4.81, 5.46, 3.37], [7.0, 4.29, 10.32], [1.15, 4.24, 0.27], [5.5, 8.94, 2.3], [10.69, 5.11, 8.64], [2.65, 1.69, 0.54], [4.0, 4.21, 7.17], [9.99, 7.57, 8.59]]}}, "density": {"method": "The volume that VASP's r²SCAN+rVV10 gave after the learned potential's quench.", "known_error": "It was 4% from the measured density (root mean square) in 45 oxide glasses and dense films.", "g_per_cm3": 3.38}, "thermal_conductivity": {"method": "Calculated by the harmonic theory of Allen and Feldman, in r²SCAN+rVV10 without spin, by our plane-wave PAW DFT code. That relaxed the cell's atoms again at its volume, to 0.003 eV/Å, and found its force constants by perturbation theory, at 500 eV and Γ. They were interpolated to 4×4×4 wavevectors, with the long-ranged forces of the Born charges. A mode's diffusivity sums its couplings to the others by the heat flux, and we gave that sum's delta function a Gaussian's standard deviation of 1.5 meV, which is four spacings of the lower half of the modes. The modes have Bose–Einstein statistics, and the structure is frozen at every temperature. Anharmonicity, the long free paths of sound waves, any electrons' heat and a film's interfaces are left out.", "known_error": "It usually reads low, and it failed its check on films. For about 55 bulk oxide glasses at room temperature, it gave a median 0.8 of the measured value, and 0.65 to 1.1 for eight in ten. About a quarter of those were measured as diffusivities, which we multiplied by our own heat capacities. For 19 oxide and nitride films the median was 0.8 too, but that range was 0.5 to 1.6, and it predicted the changes between one laboratory's films no better than assuming none. In–Zn and In–Ga–Zn oxides read 0.45 to 0.75, and no oxide of Hf or Zr could be checked. Other temperatures are nearly unchecked, and the cold values can be much lower still, as Si₃N₄'s was at 100 K.", "at_300_k_w_per_m_k": 0.853, "along_x_y_and_z_at_300_k_w_per_m_k": [0.816, 0.78, 0.964], "by_temperature_w_per_m_k": {"100 K": 0.382, "150 K": 0.558, "200 K": 0.687, "250 K": 0.782, "300 K": 0.853, "400 K": 0.949, "500 K": 1.01, "600 K": 1.04}}, "dielectric_response": {"method": "Perturbation theory in r²SCAN+rVV10 by our DFT code, on a shifted 2×2×2 mesh, with the ions' part from the harmonic modes at Γ. One soft mode can dominate that part in a cell.", "known_error": "These weren't themselves checked against measurements. In 356 oxide cells both constants were a median 2% above those of a method in VASP, whose static constant erred by about 25% against measured oxides. That one was 1.6 to 1.8 times too high for five of nine films with much La or Zr, and only 0.4 to 0.6 of the four highest measured constants, those of Nb₂O₅, SrTa₂O₆, LaLuO₃ and a bismuth borate.", "electronic_dielectric_constant": 2.61, "static_dielectric_constant": 6.57, "mean_born_charges_e": {"Al": 2.75, "Hf": 4.28, "O": -1.76, "Si": 3.22}}, "run_times": ["r²SCAN+rVV10 relaxation, perturbation theory with a field and Allen–Feldman sums in our DFT code (100 atoms): 482 s on 16 vCPUs (AMD EPYC)."]}